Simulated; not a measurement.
{"step": "Ti(NH2)CpCl3* + H* → Ti(NH2)CpCl2* + HCl*", "abbreviations": {"Cp": "cyclopentadienyl, C5H5"}, "face": "TiN(100)", "about": "Part of a network of reactions for the thermal atomic layer deposition of TiN on itself. The slab was cut from the crystal at rev-vdW-DF2's lattice (a = 4.230 Å), and is 6.4 Å thick, with its lowest 50% of atoms held and N and Ti outermost. In rev-vdW-DF2 it had the lowest surface energy of 6 endings with the film's own formula, of 6 low-index faces that aren't polar, each in its smallest cell. In rev-vdW-DF2's tests of this slab with Cl, CO and an adatom, a finer k-mesh than the energies' moved an energy of adsorption by up to 0.03 eV (1.4%), a wider cell (where the site was the same) by 0.010 eV (0.5%), and more held layers by 0.12 eV (6.2%), where the percentages are of those energies' mean size. Its low work function can bring the program's warning of density in the vacuum, but 7.5 Å more vacuum moved the energies of NH₃, NH₂ and Br by under 0.001 eV (0.1% of their binding). Vibrations are taken on a rigid slab, so by the reduced mass the stretch of a bond to one of its N, other than H's, can be a quarter or more too low.", "method": "Plane-wave PAW DFT in our DFT code. rev-vdW-DF2 made the structures and vibrations, from starts that learned potentials proposed, and r²SCAN+rVV10, optB88-vdW and RPBE are single points on those structures. optB88-vdW is close kin to rev-vdW-DF2, so their agreement shows little, and RPBE has no dispersion, so it binds large fragments too weakly. A star marks what is adsorbed. Each fragment is alone in its cell on a clean face, where a film that grows is crowded and rough. Energies are electronic, with no zero-point energy unless they say so. The slab is Ti60N60, with its lowest 60 atoms held, in a cell of 1.34 nm² by 25 Å, with a dipole correction. Its k-mesh is 2×2 shifted for structures and 2×2 shifted for energies, which are extrapolated from a Gaussian smearing of 0.2 eV. Each energy had a search for lower electronic states. rev-vdW-DF2's also tested for a magnet, and the other methods have spin only where it found one. Reactants and products are each at their lowest found, and apart, from runs that aren't among those timed here.", "search": "The learned potential PET-MAD began 36 scans and 80 guesses with the bonds half made, and refined the lowest.", "known_errors": ["Against 9 binding energies of H, O and small molecules on Ru, Rh and Ir, derived from measurements, the mean absolute error was 0.33 eV (29% of the mean size) in rev-vdW-DF2, 0.49 (43%) in r²SCAN+rVV10, 0.33 (29%) in optB88-vdW and 0.29 (25%) in RPBE. In rev-vdW-DF2, all of them were too strong. RPBE's error is mostly that of NH₃ and two alkanes, which it binds too weakly or not at all. In rev-vdW-DF2, 7 differences between them of over 0.2 eV (0.61 on average) were 25% off, and 100% had the right sign. So rev-vdW-DF2 missed our pass mark (0.2 eV and 25%, with differences under 50% off and 85% right in sign). Trends between faces are barely tested. No measured case had a halogen, a precursor or a large ligand, or was on Mo or a compound.", "In all 26 whole reactions that were checked against tabulated enthalpies (of metal halides, carbonyls and RuO₄), all four methods put the way from the gaseous precursor to the film too far uphill, by a mean 1.6 to 1.9 eV a molecule (47% to 57% of the mean size). Their spread doesn't show this error, and how it's shared among the steps is unknown.", "A random 162 steps were searched again on PET-MAD alone, about three times as hard and from another seed. In rev-vdW-DF2 its top was over 0.1 eV lower (about 14% of a typical barrier) in 24, and that much higher in 11. Only 10 of the lower ones were converged saddles that lead to the products, and those were at most 0.5 eV lower.", "As a test of the program alone, VASP made r²SCAN+rVV10 single points on the same structures for 1099 steps of smaller fragments without spin. Its barriers differed from our DFT code's by a mean 0.004 eV (0.6% of their mean size), and by at most 0.03."], "outcome": "Its barrier is unknown, which doesn't show that the step is slow. The search with the potential found no path from these reactants to these products.", "notes": ["HCl* has no energy, as it relaxed to Cl* + H*.", "Whatever has over nine atoms other than H is in a wider cell than the rest. Each energy is taken against its own cell's clean slab."], "run_times": ["a search for a fragment's poses with the learned potential PET-MAD (137 atoms): 765 s on 16 vCPUs (Intel Xeon).", "a search for a step's saddles with the learned potential PET-MAD (138 atoms): 4,186 s on 16 vCPUs (AMD EPYC)."]}